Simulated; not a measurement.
{"formula": "Mg5NiZn4", "space_group": "P4/mmm", "property": "optical response and colour of a metal", "method": {"name": "r²SCAN", "program": "dft", "known_error": "In our tests on 21 metals, its reflectance near 633 nm missed the measured one by 4 percentage points in the median, but by 19 to 28 in copper, TiN and AuAl₂, and in an earlier test by 38 in VN."}, "notes": ["The spectrum is that of independent particles, without local fields or spin–orbit coupling. The free electrons' damping isn't calculated, but taken as 0.1 eV. The transitions between bands are smeared by 0.1 eV, and their lifetimes, which would smooth peaks and dips, are left out.", "A reflectance is a flat surface's at normal incidence, and the colour is that of its mirror reflection in daylight. They and ε are means over polarisations. The film is free-standing and has that mean ε, and the sunlight is AM1.5G. The sphere is far smaller than the wavelength, and a value for a range is a mean over photon energy.", "The lowest plasmon is taken as the first energy at which ε₁ rises through zero with an ε₂ under 2, or under 5 if that zero is sharp. The strongest peak of energy loss can lie far higher. Over 8 eV ε₁ often grazes zero, so the plasmon can be many eV wide, and another zero could have counted. Its energy hasn't been tested against measurement."], "structure": {"cell": {"a": 3.199, "c": 16.149}, "sites": [["Mg", "1a", 0, 0, 0], ["Mg", "2g", 0, 0, 0.2077], ["Mg", "2g", 0, 0, 0.4131], ["Ni", "1d", 0.5, 0.5, 0.5], ["Zn", "2h", 0.5, 0.5, 0.1032], ["Zn", "2h", 0.5, 0.5, 0.3143]], "relaxed_in": "r²SCAN", "starting_structure": "a guess, made by putting other elements into a known structure and scaling its cell"}, "values": {"unscreened_plasma_energy_of_free_electrons_eV": 7.02, "least_unscreened_plasma_energy_over_polarisations_eV": 6.15, "polarisation_of_plasmon_and_onset": "across c", "lowest_plasmon_eV": 12.18, "interband_onset_eV": null, "reflectance_percent": {"450 nm": 76, "550 nm": 80, "633 nm": 82, "650 nm": 82}, "permittivity_at_633_nm": {"ε1": -25, "ε2": 17}, "interband_ε2": {"0.5 eV": 133, "0.75 eV": 87, "1 eV": 58, "1.25 eV": 47, "1.5 eV": 26, "2 eV": 16, "3 eV": 8.4, "5 eV": 2.1}, "plasmonic_quality_−ε1/ε2_at_633_nm": 1.5, "colour_CIELAB": {"L*": 92, "a*": 0, "b*": 2, "C*": 2}, "sunlight_absorbed_by_an_opaque_piece_percent": 18, "daylight_through_a_10_nm_film_percent": 20, "width_of_hyperbolic_range_eV": 0.0, "absorption_of_a_small_sphere_in_water_um2_per_um3": {"400 to 700 nm": 9.7, "700 to 1350 nm": 1.7}, "mean_interband_ε2_from_800_to_2500_nm": 68}, "ground_state": {"method": "r²SCAN", "program": "dft", "energy_above_hull_meV_per_atom": 95, "magnetic_order": "none"}, "notes_on_the_results": {"notes": ["The free electrons' plasma energy is 7.02 eV (7.4 across c and 6.1 along c). The plasmon is given for light polarised across c, where the crystal conducts best. With the transitions between bands, the lowest plasmon lies at 12.18 eV, where that polarisation's ε₁ rises through zero and ε₂, with the free electrons' part, is 0.45.", "For light polarised across c, the ε₂ of the transitions between bands is already over 1 at 0.3 eV, the lowest energy that is looked at, so no onset is given. A clear window, in which it stays under 1 just above the plasmon, is looked for only where the plasmon lies under 5 eV.", "The absorption of a small sphere of it in water has no strong, clear peak between 0.5 and 5 eV, but rises to 158 μm² per μm³ by 5 eV. The sphere's plasmon needs ε₁ near −3.5 and a small ε₂."]}, "run_times": {"this_property": ["r²SCAN single point with independent-particle optics (10 atoms, 392 k-points, 115 bands, k·p interpolation between the k-points): 1.9 min on 4 vCPUs (AMD EPYC)."]}}